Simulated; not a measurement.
{"formula": "FeAlTiO5", "space_group": "Cmc2_1", "property": "infrared spectrum", "method": {"name": "r²SCAN+U (U = 2.5 eV on Fe and 1.4 eV on Ti), from the harmonic vibrations at Γ and the Born charges, with those charges from Berry phases, and with the electronic permittivity in HSE06", "program": "dft", "known_error": "In our tests of r²SCAN on 200 measured infrared and Raman lines of 41 crystals, half of the frequencies were within 1.6% and nine in ten within 7%, soft ones worst, but no intensity was compared with a measurement; none of those tests was on a magnet."}, "notes": ["In our tests HSE06's electronic permittivity was 5% below the measured one in MnO, and 7 to 25% below PBEsol+U's in four oxides.", "By symmetry, the optical modes are 8A2, seen in Raman spectra alone; and 15A1 + 7B1 + 15B2, seen in both Raman and infrared spectra.", "Only a few kinds of bond are examined in naming a mode's motion, so it may also stretch others.", "The magnetic order has less symmetry than the atoms, and the modes are averaged over its domains, so any splitting that it causes is left out.", "The lines are at their harmonic, transverse frequencies. Stability away from Γ wasn't calculated. Intensities are areas, averaged over directions and for a mole of the formula as it's written. A relative one has the largest as 100, and is null where symmetry forbids the line. Brackets give the direction of the field that is absorbed. Only the main shares of the kinetic energy are given.", "The remaining notes are on the crystal's structure and ground state.", "In our tests on oxides, the gap in r²SCAN with a U missed measured ones by 0.5 eV on average, and was about as often too wide as too narrow.", "r²SCAN+U can choose the wrong magnetic order, or give one to a crystal that really has none."], "structure": {"cell": {"a": 3.699, "b": 9.676, "c": 9.662}, "sites": [["Fe", "4a", 0, 0.1381, 0], ["Al", "4a", 0, 0.1886, 0.3215], ["Ti", "4a", 0, 0.1321, 0.6359], ["O", "4a", 0, 0.0482, 0.1908], ["O", "4a", 0, 0.0537, 0.4549], ["O", "4a", 0, 0.2558, 0.8159], ["O", "4a", 0, 0.3039, 0.4912], ["O", "4a", 0, 0.314, 0.1575]], "relaxed_in": "r²SCAN+U (U = 2.5 eV on Fe and 1.4 eV on Ti)", "starting_structure": "a calculated one from the Materials Project"}, "values": {"infrared_active_lines": 37, "strongest_line_cm-1": 493, "its_intensity_km_per_mol": 2761, "total_intensity_km_per_mol": 9239, "highest_polar_longitudinal_frequency_cm-1": 894, "lines": [{"frequency_cm-1": 126, "symmetry": "A1 (∥ c)", "relative_intensity": 0, "raman_active": true, "kinetic_energy": "O 47%, Ti 28%, Fe 24%"}, {"frequency_cm-1": 152, "symmetry": "A2", "relative_intensity": null, "raman_active": true, "kinetic_energy": "Ti 41%, Fe 29%, O 29%"}, {"frequency_cm-1": 161, "symmetry": "A2", "relative_intensity": null, "raman_active": true, "kinetic_energy": "Fe 32%, O 29%, Al 22%"}, {"frequency_cm-1": 173, "symmetry": "B2 (∥ b)", "relative_intensity": 0, "raman_active": true, "kinetic_energy": "Fe 57%, Ti 22%, O 20%"}, {"frequency_cm-1": 175, "symmetry": "A1 (∥ c)", "relative_intensity": 0, "raman_active": true, "kinetic_energy": "Fe 40%, O 36%, Al 18%"}, {"frequency_cm-1": 193, "symmetry": "B1 (∥ a)", "relative_intensity": 0, "raman_active": true, "kinetic_energy": "O 91%"}, {"frequency_cm-1": 205, "symmetry": "B2 (∥ b)", "relative_intensity": 4, "raman_active": true, "kinetic_energy": "O 56%, Fe 30%"}, {"frequency_cm-1": 210, "symmetry": "A1 (∥ c)", "relative_intensity": 7, "raman_active": true, "kinetic_energy": "O 48%, Fe 24%"}, {"frequency_cm-1": 216, "symmetry": "B1 (∥ a)", "relative_intensity": 1, "raman_active": true, "kinetic_energy": "Ti 44%, Fe 40%, O 15%"}, {"frequency_cm-1": 219, "symmetry": "A2", "relative_intensity": null, "raman_active": true, "kinetic_energy": "O 73%, Fe 19%"}, {"frequency_cm-1": 245, "symmetry": "A1 (∥ c)", "relative_intensity": 0, "raman_active": true, "kinetic_energy": "O 34%, Ti 32%, Fe 31%"}, {"frequency_cm-1": 273, "symmetry": "A2", "relative_intensity": null, "raman_active": true, "kinetic_energy": "O 76%, Ti 22%"}, {"frequency_cm-1": 275, "symmetry": "B1 (∥ a)", "relative_intensity": 7, "raman_active": true, "kinetic_energy": "O 38%, Al 27%, Ti 23%"}, {"frequency_cm-1": 286, "symmetry": "B2 (∥ b)", "relative_intensity": 7, "raman_active": true, "kinetic_energy": "O 44%, Ti 36%, Fe 16%"}, {"frequency_cm-1": 300, "symmetry": "B2 (∥ b)", "relative_intensity": 9, "raman_active": true, "kinetic_energy": "O 57%, Al 28%"}, {"frequency_cm-1": 315, "symmetry": "A2", "relative_intensity": null, "raman_active": true, "kinetic_energy": "Al 58%, O 28%"}, {"frequency_cm-1": 315, "symmetry": "A1 (∥ c)", "relative_intensity": 32, "raman_active": true, "kinetic_energy": "O 69%, Fe 17%"}, {"frequency_cm-1": 321, "symmetry": "B1 (∥ a)", "relative_intensity": 3, "raman_active": true, "kinetic_energy": "O 56%, Al 43%"}, {"frequency_cm-1": 322, "symmetry": "B2 (∥ b)", "relative_intensity": 4, "raman_active": true, "kinetic_energy": "O 65%, Ti 16%"}, {"frequency_cm-1": 343, "symmetry": "B2 (∥ b)", "relative_intensity": 12, "raman_active": true, "kinetic_energy": "O 44%, Fe 27%, Al 22%"}, {"frequency_cm-1": 349, "symmetry": "A1 (∥ c)", "relative_intensity": 9, "raman_active": true, "kinetic_energy": "O 80%", "motion": "stretches Ti–O"}, {"frequency_cm-1": 403, "symmetry": "B2 (∥ b)", "relative_intensity": 6, "raman_active": true, "kinetic_energy": "O 70%, Ti 17%"}, {"frequency_cm-1": 416, "symmetry": "A1 (∥ c)", "relative_intensity": 0, "raman_active": true, "kinetic_energy": "O 38%, Al 32%, Fe 18%"}, {"frequency_cm-1": 426, "symmetry": "A1 (∥ c)", "relative_intensity": 0, "raman_active": true, "kinetic_energy": "O 78%, Al 21%", "motion": "stretches Al–O"}, {"frequency_cm-1": 434, "symmetry": "B2 (∥ b)", "relative_intensity": 11, "raman_active": true, "kinetic_energy": "O 78%, Al 17%"}, {"frequency_cm-1": 446, "symmetry": "A1 (∥ c)", "relative_intensity": 6, "raman_active": true, "kinetic_energy": "O 59%, Al 25%"}, {"frequency_cm-1": 454, "symmetry": "B2 (∥ b)", "relative_intensity": 1, "raman_active": true, "kinetic_energy": "O 73%", "motion": "stretches Al–O"}, {"frequency_cm-1": 477, "symmetry": "B2 (∥ b)", "relative_intensity": 24, "raman_active": true, "kinetic_energy": "O 50%, Al 48%", "motion": "stretches Al–O"}, {"frequency_cm-1": 478, "symmetry": "A1 (∥ c)", "relative_intensity": 9, "raman_active": true, "kinetic_energy": "O 87%"}, {"frequency_cm-1": 493, "symmetry": "B1 (∥ a)", "relative_intensity": 100, "raman_active": true, "kinetic_energy": "O 74%, Al 16%", "motion": "stretches Al–O and Ti–O"}, {"frequency_cm-1": 496, "symmetry": "B2 (∥ b)", "relative_intensity": 8, "raman_active": true, "kinetic_energy": "O 76%, Ti 23%"}, {"frequency_cm-1": 511, "symmetry": "A1 (∥ c)", "relative_intensity": 1, "raman_active": true, "kinetic_energy": "O 34%, Al 31%, Ti 24%"}, {"frequency_cm-1": 515, "symmetry": "A2", "relative_intensity": null, "raman_active": true, "kinetic_energy": "O 81%", "motion": "stretches Al–O and Ti–O"}, {"frequency_cm-1": 524, "symmetry": "A1 (∥ c)", "relative_intensity": 15, "raman_active": true, "kinetic_energy": "O 81%, Al 17%"}, {"frequency_cm-1": 593, "symmetry": "A1 (∥ c)", "relative_intensity": 7, "raman_active": true, "kinetic_energy": "O 85%", "motion": "stretches Ti–O"}, {"frequency_cm-1": 599, "symmetry": "A2", "relative_intensity": null, "raman_active": true, "kinetic_energy": "O 88%", "motion": "stretches Ti–O"}, {"frequency_cm-1": 609, "symmetry": "B2 (∥ b)", "relative_intensity": 2, "raman_active": true, "kinetic_energy": "O 70%, Al 23%"}, {"frequency_cm-1": 655, "symmetry": "B1 (∥ a)", "relative_intensity": 0, "raman_active": true, "kinetic_energy": "O 94%", "motion": "stretches Ti–O"}, {"frequency_cm-1": 673, "symmetry": "B1 (∥ a)", "relative_intensity": 13, "raman_active": true, "kinetic_energy": "O 95%", "motion": "stretches Al–O"}, {"frequency_cm-1": 674, "symmetry": "B2 (∥ b)", "relative_intensity": 7, "raman_active": true, "kinetic_energy": "O 87%", "motion": "stretches Ti–O"}, {"frequency_cm-1": 704, "symmetry": "A2", "relative_intensity": null, "raman_active": true, "kinetic_energy": "O 96%"}, {"frequency_cm-1": 717, "symmetry": "A1 (∥ c)", "relative_intensity": 4, "raman_active": true, "kinetic_energy": "O 91%", "motion": "stretches Al–O"}, {"frequency_cm-1": 769, "symmetry": "B2 (∥ b)", "relative_intensity": 17, "raman_active": true, "kinetic_energy": "O 87%", "motion": "stretches Al–O"}, {"frequency_cm-1": 798, "symmetry": "B2 (∥ b)", "relative_intensity": 6, "raman_active": true, "kinetic_energy": "O 83%", "motion": "stretches Al–O and Ti–O"}, {"frequency_cm-1": 808, "symmetry": "A1 (∥ c)", "relative_intensity": 0, "raman_active": true, "kinetic_energy": "O 95%", "motion": "stretches Al–O and Ti–O"}]}, "ground_state": {"method": "r²SCAN+U", "program": "dft", "energy_above_hull_meV_per_atom": 37, "magnetic_order": "antiferromagnetic"}, "notes_on_the_results": {"notes": ["The Born charges, as means over directions and each element's atoms, are 3.47 for Fe, 3.29 for Al, 4.96 for Ti and −2.35 for O. A line's dipole needn't follow from the mean Born charges, since their principal values run from 2.75 to 3.98 for Fe and from −4.43 to −0.97 for O."]}, "run_times": {"this_property": ["r²SCAN+U finite-difference Γ-point phonons with their ground state (32 atoms, 48 k-points, spin-polarised): 20 min on 16 vCPUs (Intel Xeon).", "r²SCAN+U single point with Berry-phase polarisation, 49 runs (32 atoms, 72 k-points, spin-polarised): 26 s to 2.1 min each on 16 vCPUs, summing to 53 min.", "HSE06 single point (32 atoms, 12 k-points, spin-polarised): 43 s on 16 vCPUs (Intel Xeon).", "HSE06 DFPT permittivity and Born charges with their ground state (32 atoms, 12 k-points, further k-points of its own for the field's response, spin-polarised): 5.5 min on 32 vCPUs (Intel Xeon).", "Together these used 23 vCPU-hours."]}}